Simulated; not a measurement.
{"formula": "EuPd3", "space_group": "Pm-3m", "property": "Bader charges", "method": {"name": "r²SCAN, with Bader's analysis of the density", "program": "our DFT code", "known_error": "In our tests on over 100 crystals, our DFT code's and VASP's mean charges of an element differed by 0.01 e in the median, and by about 0.3 e at most, in perchlorates, where our DFT code's match a calculation with all the electrons."}, "notes": ["A Bader charge is not an oxidation state: in a salt it's usually smaller, and in an alloy it also counts how the atoms share the space.", "Our own script averages the atoms' charges, and gives any maximum of the density on a bond between two like atoms of a non-metal or metalloid to those atoms.", "Electrons between the atoms, as in an electride, count as an atom's unless the density has a maximum there.", "The remaining notes are on the crystal's structure and ground state.", "A real form can lie above another if it is made at high pressure or temperature. DFT can also misrank two forms, as r²SCAN puts rutile above anatase, and hcp Co above bcc.", "r²SCAN puts Eu's filled 4f levels too high, which narrows the gap of a compound of divalent Eu or closes it, and its volume can be 5% too small. It also binds trivalent Eu too weakly, by about 0.6 eV for each Eu atom beyond its usual error, in our test against measurement.", "r²SCAN can choose the wrong magnetic order in a metal."], "structure": {"cell": {"a": 4.153}, "sites": [["Eu", "1a", 0, 0, 0], ["Pd", "3c", 0, 0.5, 0.5]], "relaxed_in": "r²SCAN", "starting_structure": "a calculated one from the Materials Project"}, "values": {"mean_charges_e": {"Eu": 1.39, "Pd": -0.46}, "mean_basin_volumes_Å3": {"Eu": 15.8, "Pd": 18.6}}, "ground_state": {"method": "r²SCAN", "program": "our DFT code", "energy_above_hull_meV_per_atom": 42, "magnetic_order": "antiferromagnetic"}, "notes_on_the_results": {"notes": ["The remaining notes are on the crystal's structure and ground state.", "The crystal lies 42 meV per atom above another structure of this formula, one built by analogy with a form of PrNi₃, in space group R-3m."]}, "run_times": {"this_property": ["Our DFT code, r²SCAN single point with Bader charges (8 atoms, 1,728 k-points, spin-polarised): 38 s on 16 vCPUs (AMD EPYC)."]}}